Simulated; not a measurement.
{"formula": "Ag2MgSnS4", "space_group": "I-4", "property": "band gap", "method": {"name": "HSE06, without phonons or spin–orbit coupling, but for the values that name the coupling", "program": "dft", "known_error": "In our tests on 80 compounds of Cu or Ag, HSE06 missed the measured gap by 0.35 eV on average, and was usually too narrow."}, "notes": ["The change that spin–orbit coupling makes to the gap is from HSE06 made self-consistent with it."], "structure": {"cell": {"a": 5.84, "c": 11.212}, "sites": [["Ag", "2a", 0, 0, 0], ["Ag", "2c", 0, 0.5, 0.25], ["Mg", "2b", 0, 0, 0.5], ["Sn", "2d", 0, 0.5, 0.75], ["S", "8g", 0.2305, 0.254, 0.6254]], "relaxed_in": "r²SCAN", "starting_structure": "a calculated one from the Alexandria database"}, "values": {"band_gap_eV": 1.93, "gap_type": "direct", "valence_top_at": "Γ", "conduction_bottom_at": "Γ", "least_direct_gap_eV": 1.93, "band_gap_with_spin_orbit_eV": 1.92, "least_direct_gap_with_spin_orbit_eV": 1.92}, "ground_state": {"method": "r²SCAN", "program": "dft", "energy_above_hull_meV_per_atom": 5, "band_gap_eV": 1.27, "band_gap_with_spin_orbit_eV": 1.25, "magnetic_order": "none"}, "run_times": {"this_property": ["HSE06 single point, 2 runs (8 atoms): 11 s (16 k-points) and 31 s (75 k-points) on 16 vCPUs.", "HSE06+SOC single point (8 atoms, 16 k-points): 41 s on 16 vCPUs (AMD EPYC).", "Together these used 22 vCPU-minutes."]}}